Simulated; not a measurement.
{"film": "amorphous In–Ga oxide (In:Ga = 2:1)", "defect": "an oxygen vacancy", "series": "Oxygen vacancies in amorphous In–Ga oxide (In:Ga = 2:1), from site to site", "method": "Plane-wave PAW DFT in our DFT code, at the one k-point (¼, ¼, ¼) and at the film's own fixed lattice. r²SCAN found the structures, with the middle of a smooth cutoff at 330 eV in the searches and then at 540 eV. HSE06, DD-PBE0 and HISS are single points at those structures, at 510 eV. DD-PBE0 has 1/ε∞ = 0.259 of exact exchange, by the film's calculated ε∞, and HISS is a double range-separated hybrid. An even number of electrons was relaxed without spin, and then tested for a lower magnetic state in r²SCAN, but in the hybrids only at saddles with a narrow gap. \"HSE06, relaxed\" is no single point, but has each structure converged again in HSE06. At each charge DFT relaxed starting structures about the site, and for a full shell that stayed there a learned potential proposed more. The lowest form at the site was taken, which needn't be the lowest in the cell. Where hops were searched, it then settled, step by step, into any lower minimum that it reaches with its electrons kept, either over less than 0.2 eV or, if that minimum is no hop away, by a way no higher than its lowest hop. Values are for the settled form unless they say otherwise. A vacancy lies at that O site of the perfect film which is left over when all O are matched to those by the least movement, so it can move while trapped electrons stay on some of the same metals. An ionised one often settles at another site, and its main level then includes that move. Annealing, which wasn't done, would let an ionised one find lower sites and the glass close up further about it, and so raise its levels. A formation energy has the Fermi level at the conduction edge, counts O from ½O₂ and H from ½H₂ at rest, and has Kumagai and Oba's correction for a charge's images. A level (q/q′) is the Fermi level at which those charges tie. Levels are counted from the same method's conduction edge in the perfect cell, with its atoms at rest, so a negative one is in the gap and a positive one in the band. That edge is at Γ, from a 2×2×2 mesh. Electrons that spread over more than a quarter of the atoms are the band's, and give no value. Atoms' shares and charges, lengths and harmonic wavenumbers are r²SCAN's. A free energy adds the ideal gas and three modes for each atom that comes or goes, and no other change in the film's vibrations or edges. To see whether the glass itself had relaxed, each full shell's form was undone, with any missing O put back in the best of up to 25 holes. A form one hop away wasn't, and may include such a gain. It's the end of one of the lowest few hops, and others may end lower. In, Ga and Zn count as bonded to O within 2.65, 2.35 and 2.5 Å, and to H within 2.45, 2.2 and 2.25. A bond to O is broken or made if it passes that by 0.15 Å on both sides. Coordinates are in Å from the O, the vacant site, the H or the middle of two H.", "film's_making": "The film is modelled by 8 cubic, periodic and stoichiometric cells of 180 atoms, with no surface and no hydrogen of their own. A learned potential cooled each from a melt, at 10 K/ps from 1,900 to 700 K, at no pressure. r²SCAN relaxed the cells to zero pressure, though a cube keeps a shear stress of about 1 GPa, and aged them: it put a vacancy (neutral, and +2) or a proton at each O, or a hydride beside each metal atom, relaxed, undid that and relaxed again, and kept any form that was over 0.04 eV lower with no O–O or metal–metal bond. A wider search can still find lower ones. A sputtered or ALD film isn't made so, and its structure may differ.", "known_errors": "At 34 sites r²SCAN's search was repeated with twice the effort and another seed. Of their 60 forms, 49 kept their energy within 0.05 eV. Seven came out lower, by up to 0.4 eV (about 30% of r²SCAN's gap), and four higher, by up to 0.75. Forms in five compositions were relaxed again in cells eight times as large, in r²SCAN at the lower cutoff and with no new search. Some bare vacancies then gave their electrons to the band, and fell by 0.4 to 1.5 eV (30% of r²SCAN's gap or more), so the small cell can hold forms that a film wouldn't. They were all three neutral ones whose filled level lay within 0.3 eV of the conduction edge, three of 13 from there to 0.7, and seven of nine at +1 within 0.6, but none of 13 deeper forms. With electrons kept at the defect, 39 levels moved by 0.05 eV (root mean square; 4% of that gap), and 81 formation energies by 0.06, but 20 others, in which more than five atoms move over 0.5 Å, by 0.18 (15%). At the same structures, 16 r²SCAN levels differed in VASP by 0.04 eV, and 40 formation energies by 0.07 (root mean squares; 3 and 5% of the gap). From each method's conduction edge, 29 levels lay on average 0.57 eV higher in r²SCAN than in the RPA with G₀W₀'s edge, and 0.40 higher in HSE06 (19 and 14% of G₀W₀'s gap). DD-PBE0's and HISS's differed from the RPA's by 2 and 5% of it (root mean squares), though their gaps are 17% wider. Where the ionised vacancy barely stays at its site, how far it settles depends on the search. ", "lab_check": "We found no measured thermodynamic level or formation energy of this defect in an amorphous film, so those and their trends with composition are unchecked. In crystalline ZnO, each method makes the vacancy deep, with no stable +1 charge, as is observed. Its filled level's depth there was 32% (1.0 eV) less than its absorption peak's energy in HSE06, which misses our bar of 0.8 eV, and 9 to 11% less in DD-PBE0 and HISS. With no bar set, 53 neutral vacancies' filled levels in amorphous InGaZnO₄ were compared with the mean optical depths of states in two sorts of transistor, which were put down to vacancies only by comparison with DFT. On average HSE06's were 17 and 31% too shallow, DD-PBE0's 36 and 13% too deep, and HISS's within 15%. HSE06's gap of amorphous InGaZnO₄ is 21% under measured ones, and DD-PBE0's and HISS's are 8 to 9% over.", "cell": {"atoms": "In48 Ga24 O108", "side_Å": 13.19, "film's_density_g/cm³": 6.44}, "site": "cell 4, site 85 (In2Ga2), an O that was chosen at random, apart from its cell's others", "that_O_in_the_perfect_film": {"its_metals_(and_how_many_O_each_has)": "Ga at 1.92 Å (5 O), Ga at 1.93 Å (5 O), In at 2.12 Å (6 O), In at 2.17 Å (6 O)", "Bader_charge_e": -1.32, "electron's_potential_energy_over_the_mean_at_O_eV": -0.49, "atoms_within_3.5_Å_xyz": "O 0.00 0.00 0.00; Ga -1.01 -1.45 -0.75; Ga 1.26 1.04 -1.03; In -1.64 1.34 0.10; In 1.34 -1.12 1.29; O 2.58 -0.14 -0.19; O -2.11 0.00 -1.53; O 0.46 -2.71 -0.03; O 0.03 2.54 -1.08; O -0.33 -1.73 2.34; O 1.18 0.38 -2.75; O 1.76 0.72 2.50; O -0.64 2.80 1.46; O -2.94 0.24 1.33; O -2.39 -2.27 0.21; O 2.38 2.43 -0.01; O -0.82 -2.42 -2.32"}, "cell's_gap_eV": {"r²SCAN": 1.5, "HSE06": 2.51, "DD-PBE0": 3.29, "HISS": 3.47, "HSE06, relaxed": 2.59}, "calculated_static_permittivity_in_the_correction": 14.8, "charges": [{"charge": "+2", "starting_structures": "29, of which 2 went to another place or bonding", "film's_change": {"furthest_move": "Ga by 0.55 Å", "move_over_0.5_Å": "1 Ga", "bonds_made": "1 Ga–O"}, "atoms_within_3.5_Å_xyz": "In -1.53 1.37 0.24; Ga -1.10 -1.64 -0.86; O -1.73 0.03 -1.35; In 1.42 -1.14 1.28; O 2.34 -0.01 -0.24; Ga 1.56 1.41 -1.31; O 0.43 -2.53 -0.14; O 0.05 2.46 -0.95; O -0.34 -1.59 2.21; O 1.17 0.27 -2.74; O -2.81 0.18 1.37; O 1.76 0.71 2.51; O -0.61 2.79 1.53; O -2.42 -2.34 0.23", "formation_energy_eV": {"r²SCAN": 3.5, "HSE06": 3.57, "DD-PBE0": 4.27, "HISS": 4.61, "HSE06, relaxed": 3.66}, "of_which_the_images'_correction_in_r²SCAN_eV": 0.34, "a_lower_form_one_hop_away": {"hop": "the vacancy moves", "barrier_in_r²SCAN_eV": 0.47, "formation_energy_eV": {"r²SCAN": 2.89, "HSE06": 3.01, "DD-PBE0": 3.72, "HISS": 4.16}}}, {"charge": "+1", "starting_structures": "4, of which 4 gave electrons to the conduction band", "no_form": "r²SCAN found none here, and the hybrids weren't tried."}, {"charge": "0", "starting_structures": "35, of which 22 gave electrons to the conduction band", "trapped_electrons": {"of_the_highest_filled_level": "In with 3 O has 25% (and gains 0.78 e), Ga with 5 O has 8% (and gains 0.23 e)", "closest_of_those_metals": "In–Ga at 2.88 Å, against 2.99 in the perfect film"}, "film's_change": {"furthest_move": "O by 1.10 Å", "move_over_0.5_Å": "5 O and 1 Ga", "bonds_broken": "4 In–O and 1 Ga–O", "bonds_made": "2 In–O and 3 Ga–O"}, "atoms_within_3.5_Å_xyz": "In -1.41 1.05 0.42; Ga -0.74 -1.35 -1.02; In 1.30 -1.04 1.27; O 0.27 0.14 -2.14; Ga 1.37 1.38 -1.22; O 2.32 0.02 -0.27; O 0.62 -2.51 -0.15; O -0.34 -1.61 2.33; O 0.09 2.74 -0.97; O -2.58 -0.65 -1.45; O -2.00 -2.49 0.20; O 1.74 0.73 2.61; O -0.55 2.79 1.58; O -3.13 0.07 1.39", "trapped_electrons'_Kohn–Sham_level_eV": {"r²SCAN": -0.34, "HSE06": -0.78, "DD-PBE0": -1.47, "HISS": -1.2, "HSE06, relaxed": -0.96}, "formation_energy_eV": {"r²SCAN": 4.38, "HSE06": 4.08, "DD-PBE0": 4.12, "HISS": 4.58, "HSE06, relaxed": 4.08}}], "level_(+2/0)_from_the_conduction_edge_eV": {"r²SCAN": 0.44, "HSE06": 0.25, "DD-PBE0": -0.07, "HISS": -0.02, "HSE06, relaxed": 0.21}, "that_level_with_the_lower_forms_one_hop_away_eV": {"r²SCAN": 0.75, "HSE06": 0.53, "DD-PBE0": 0.2, "HISS": 0.21}, "stable_charge_at_the_conduction_edge,_before_any_hop": {"r²SCAN": "+2", "HSE06": "+2", "DD-PBE0": "0", "HISS": "0", "HSE06, relaxed": "+2"}, "those_methods_agree_on_it": false, "notes": ["At charge 0, r²SCAN's search found a way under 0.2 eV high on which it gives electrons to the conduction band.", "In DD-PBE0 and HISS, the other charge is the stable one after that hop."], "note_on_the_runs": "A run of rough relaxations has up to four, with the time of all and the steps of the longest.", "run_times": ["rough r²SCAN relaxations of a search, in our DFT code, 29 runs (179 to 180 atoms): 75 to 728 s each on 8 vCPUs (AMD EPYC).", "relaxations with a learned potential, and not DFT, 2 runs (179 atoms): 7 to 8 s each on one shared H100.", "r²SCAN relaxation and single point, in our DFT code, 2 runs (179 atoms): 167 to 168 s each on 8 vCPUs (AMD EPYC).", "single points in HSE06, DD-PBE0, HISS, with the search for lower states, in our DFT code, 3 runs (179 to 180 atoms): 37 to 53 s each on one H200.", "HSE06 relaxation and single point, in our DFT code (179 atoms): 22 s on one H100.", "rough r²SCAN relaxations of a search, in our DFT code (179 atoms): 479 s on 4 vCPUs (Intel Xeon).", "HSE06 relaxation and single point, in our DFT code, 2 runs (179 to 180 atoms): 21 to 27 s each on one H200.", "the molecule O₂ in each method, in our DFT code (2 atoms): 82 s on one H200.", "r²SCAN force constants by finite differences, in our DFT code (180 atoms): 182 s on 8 vCPUs (AMD EPYC).", "rough r²SCAN relaxations of a search, in our DFT code (180 atoms): 8 s on one H200.", "r²SCAN relaxation and single point, in our DFT code (180 atoms): 13 s on one H200.", "single points in r²SCAN, HSE06, DD-PBE0, HISS, with the search for lower states, in our DFT code (180 atoms): 131 s on one H200.", "single points in HSE06, with the search for lower states, in our DFT code (180 atoms): 43 s on one H200."]}